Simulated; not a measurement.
{"formula": "Y2NCl3", "space_group": "Pbcn", "property": "effective masses", "method": {"name": "r²SCAN without spin–orbit coupling or phonons, as the bare bands' conductivity masses, averaged over each edge's carriers at 300 K", "program": "The DFT code and BoltzTraP2 26.3.1", "known_error": "In our tests against HSE06 with spin–orbit coupling, r²SCAN's mean masses were 8% off for the electrons of 12 semiconductors and 13% off for the holes of nine, which were mostly too light."}, "notes": ["A carrier's mass is the harmonic mean over directions.", "The distance to the next band is the least at one k-point, among the states within 0.1 eV of the edge.", "Coordinates of k are in the reciprocal axes of the conventional cell.", "The remaining notes are on the crystal's structure and ground state.", "The gap of a halide in r²SCAN is typically 25 to 35% too narrow, by our tests."], "values": {"electron_mass_mₑ": 1.3, "electron_masses_by_direction_mₑ": {"along a": 0.95, "along c": 1.1, "along b": 2.5}, "electron_density_of_states_mass_mₑ": 1.3, "effective_density_of_conduction_states_at_300_K_per_cm3": 3.9e+19, "conduction_bottom_at": "Γ", "distance_to_the_next_conduction_band_eV": 0.13, "hole_mass_mₑ": 3.0, "hole_masses_by_direction_mₑ": {"along c": 1.8, "along b": 4.1, "along a": 4.5}, "hole_density_of_states_mass_mₑ": 6.7, "effective_density_of_valence_states_at_300_K_per_cm3": 4.4e+20, "valence_top_at": "near k = (0, 0.27, 0)", "distance_to_the_next_valence_band_eV": 0.0}, "structure": {"cell": {"a": 12.832, "b": 6.686, "c": 6.115}, "sites": [["Y", "8d", 0.0915, 0.1706, 0.0086], ["N", "4c", 0, 0.9869, 0.25], ["Cl", "4c", 0, 0.4922, 0.25], ["Cl", "8d", 0.2236, 0.1345, 0.3865]], "relaxed_in": "r²SCAN", "starting_structure": "a calculated one from the Materials Cloud three-dimensional crystals database, as copied in the data set Massive Atomic Diversity"}, "ground_state": {"method": "r²SCAN", "program": "dft", "energy_above_hull_meV_per_atom": 0, "magnetic_order": "none"}, "notes_on_the_results": {"notes": ["The valence band comes within 0.02 eV of its top at Γ too."]}, "run_times": {"this_property": ["r²SCAN single point with band energies, 6 runs (24 atoms, 18 k-points): from 12 s (bands at 28 k-points) to 52 s (bands at 320 k-points) on 16 vCPUs (AMD EPYC), summing to 3.1 min.", "r²SCAN single point with band energies (24 atoms, 18 k-points, bands at 1 k-point): 14 s on 4 vCPUs (AMD EPYC).", "BoltzTraP2, band interpolation and Boltzmann transport (24 atoms, 13 bands, 443 irreducible k-points): 12 s on 4 vCPUs (Intel Xeon).", "Together these used 51 vCPU-minutes."]}}